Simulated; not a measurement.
{"formula": "CaB2C2", "space_group": "I4/mcm", "property": "effective masses", "method": {"name": "r²SCAN without spin–orbit coupling or phonons, as the bare bands' conductivity masses, averaged over each edge's carriers at 300 K", "program": "The DFT code and BoltzTraP2 26.3.1", "known_error": "In our tests against HSE06 with spin–orbit coupling, r²SCAN's mean masses were 8% off for the electrons of 12 semiconductors and 13% off for the holes of nine, which were mostly too light."}, "notes": ["A carrier's mass is the harmonic mean over directions.", "The distance to the next band is the least at one k-point, among the states within 0.1 eV of the edge.", "Coordinates of k are in the reciprocal axes of the conventional cell."], "values": {"electron_mass_mₑ": 0.6, "electron_masses_by_direction_mₑ": {"in the ab plane": 0.59, "along c": 0.61}, "electron_density_of_states_mass_mₑ": 1.1, "effective_density_of_conduction_states_at_300_K_per_cm3": 2.7e+19, "conduction_bottom_at": "near k = (0, 0, 0.82)", "distance_to_the_next_conduction_band_eV": 2.81, "hole_mass_mₑ": 0.54, "hole_masses_by_direction_mₑ": {"in the ab plane": 0.45, "along c": 0.85}, "hole_density_of_states_mass_mₑ": 1.7, "effective_density_of_valence_states_at_300_K_per_cm3": 5.7e+19, "valence_top_at": "near k = (0.3, 0.3, 0)", "distance_to_the_next_valence_band_eV": 0.73}, "structure": {"cell": {"a": 5.345, "c": 7.391}, "sites": [["Ca", "4a", 0, 0, 0.25], ["B", "8h", 0.1386, 0.6386, 0], ["C", "8h", 0.3404, 0.8404, 0]], "relaxed_in": "r²SCAN", "starting_structure": "a calculated one from the Materials Project"}, "ground_state": {"method": "r²SCAN", "program": "dft", "energy_above_hull_meV_per_atom": 0, "magnetic_order": "none"}, "notes_on_the_results": {"notes": ["The remaining notes are on the crystal's structure and ground state.", "At its size, the gap in r²SCAN is typically 20 to 40% too narrow, by our tests, and can be under half the real one."]}, "run_times": {"this_property": ["r²SCAN single point with band energies (10 atoms, 192 k-points, bands at 59 k-points): 5 s on 4 vCPUs (Intel Xeon).", "r²SCAN single point with band energies, 5 runs (10 atoms, 192 k-points): from 2 s (bands at 246 k-points) to 6 s (bands at 255 k-points) on 16 vCPUs, summing to 18 s.", "BoltzTraP2, band interpolation and Boltzmann transport (10 atoms, 4 bands, 799 irreducible k-points): 38 s on 4 vCPUs (AMD EPYC).", "Together these used 7.7 vCPU-minutes."]}}